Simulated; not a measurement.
{"step": "CHNH2* → CHNH* + H*", "face": "CoSi(100)", "about": "Part of a network of reactions for the thermal atomic layer deposition of CoSi on itself. The slab was cut from the crystal at rev-vdW-DF2's lattice (a = 4.419 Å), and is 7.5 Å thick, with its lowest 50% of atoms held and Co and Si outermost. In rev-vdW-DF2 it had the lowest surface energy, by only 1 to 3%, of 29 endings of 6 low-index faces that aren't polar, each in its smallest cell, at chemical potentials midway between those of the film's equilibria with its two neighbouring solids. In rev-vdW-DF2's tests of this slab with Cl, CO and an adatom, a finer k-mesh than the energies' moved an energy of adsorption by up to 0.008 eV (0.5%), a wider cell (where the site was the same) by 0.005 eV (0.3%), and more held layers by 0.01 eV (0.7%), where the percentages are of those energies' mean size. The clean slab has no moment in rev-vdW-DF2, but r²SCAN+rVV10 has a magnetic state that is 20 meV an atom lower, which isn't used.", "method": "Plane-wave PAW DFT in our DFT code. rev-vdW-DF2 made the structures and vibrations, from starts that learned potentials proposed, and r²SCAN+rVV10, optB88-vdW and RPBE are single points on those structures. optB88-vdW is close kin to rev-vdW-DF2, so their agreement shows little, and RPBE has no dispersion, so it binds large fragments too weakly. A star marks what is adsorbed. Each fragment is alone in its cell on a clean face, where a film that grows is crowded and rough. Energies are electronic, with no zero-point energy unless they say so. The slab is Co48Si48, with its lowest 48 atoms held, in a cell of 1.17 nm² by 25 Å, with a dipole correction. Its k-mesh is 2×2 shifted for structures and 3×3 for energies, which are extrapolated from a Gaussian smearing of 0.2 eV. Each energy had a search for lower electronic states. rev-vdW-DF2's also tested for a magnet, and the other methods have spin only where it found one. Wavenumbers are with the slab held still, so by the reduced mass the stretch of a bond to one of its atoms is too low, by up to about half where that atom is much the lighter. Reactants and products are each at their lowest found, and apart, from runs that aren't among those timed here. Atoms count as bonded within 1.22 times the sum of their covalent radii plus 0.1 Å, and hollows of different stacking aren't told apart.", "search": "The learned potential PET-MAD began 18 scans and 40 guesses with the bonds half made, and refined the lowest, which it also tried at 24 other places. Another learned potential climbed from 32 copies of the lowest tops. DFT tried 3 of the lowest paths, and a lower one may exist. Moves between sites and conformers are taken to be faster than the step. One calculator jumped between all these structures, which is the likely cause of any warning on its trajectory's energy.", "known_errors": ["Against 15 barriers of small molecules on Ru, Rh, Ir and NiAl, derived from measurements (three are those of functionals that match molecular beams, one of them RPBE), the mean absolute error was 0.41 eV (46% of the mean size) in rev-vdW-DF2, 0.50 (55%) in r²SCAN+rVV10, 0.35 (39%) in optB88-vdW and 0.16 (18%) in RPBE. On average rev-vdW-DF2 put the 7 from the gas 0.56 eV (77%) too low, the 5 splittings on the surface 0.29 eV (31%) too low and the 3 recombinations 0.28 eV (22%) too high. In rev-vdW-DF2, 29 differences between them of over 0.2 eV (0.87 on average) were 58% off, and 86% had the right sign. So rev-vdW-DF2 missed our pass mark (0.2 eV and 25%, with differences under 50% off and 85% right in sign). RPBE met it. Trends between faces are barely tested. No measured case had a halogen, a precursor or a large ligand, or was on Mo or a silicide.", "A random 162 steps were searched again on PET-MAD alone, about three times as hard and from another seed. In rev-vdW-DF2 its top was over 0.1 eV lower (about 14% of a typical barrier) in 24, and that much higher in 11. Only 10 of the lower ones were converged saddles that lead to the products, and those were at most 0.5 eV lower.", "As a test of the program alone, VASP made r²SCAN+rVV10 single points on the same structures for 1099 steps of smaller fragments without spin. Its barriers differed from our DFT code's by a mean 0.004 eV (0.6% of their mean size), and by at most 0.03."], "outcome": "The top is a saddle that was converged on DFT's forces, with a negative curvature along its mode. DFT relaxations from its two sides gave the structures before and after it. Those could stop at 0.05 eV/Å, so either may be a shelf and no true minimum.", "top_above_the_reactants_eV": {"rev-vdW-DF2": 1.08, "r²SCAN+rVV10": 1.2, "optB88-vdW": 1.12, "RPBE": 1.16, "range": "0.12 eV, 11% of their mean size (0.12 eV without RPBE)"}, "reaction_energy_eV": {"rev-vdW-DF2": 0.25, "r²SCAN+rVV10": 0.31, "optB88-vdW": 0.19, "RPBE": 0.21, "range": "0.12 eV, 50% of their mean size (0.12 eV without RPBE)", "signs": "agree"}, "rates": {"about": "By transition-state theory, at kT/h over the highest in free energy of the top and the two sides, with no tunnelling, diffusion or count of equivalent paths. Where two fragments meet, a constant is per site, and is to be multiplied by both coverages. The adsorbate's atoms vibrate harmonically on a rigid slab, with imaginary modes and those under 50 cm⁻¹ raised to that, which understates the entropy of what is loosely bound.", "°C": [200, 300, 400], "forward": {"rev-vdW-DF2_zero_point_change_to_the_top_eV": -0.23, "rev-vdW-DF2_prefactor_over_the_top_at_300_°C_per_s": "7.2e+12", "log10_rate_constant_per_s": {"rev-vdW-DF2": [3.6, 5.3, 6.5], "r²SCAN+rVV10": [2.4, 4.3, 5.6], "optB88-vdW": [3.2, 5.0, 6.2], "RPBE": [2.8, 4.6, 5.9], "range": [1.2, 1.0, 0.9], "range_without_RPBE": [1.2, 1.0, 0.9]}}, "backward": {"rev-vdW-DF2_zero_point_change_to_the_top_eV": -0.06, "rev-vdW-DF2_prefactor_over_the_top_at_300_°C_per_s": "5.0e+12", "log10_rate_constant_per_s": {"rev-vdW-DF2": [4.3, 5.8, 6.9], "r²SCAN+rVV10": [3.8, 5.4, 6.5], "optB88-vdW": [3.4, 5.0, 6.2], "RPBE": [3.1, 4.8, 6.0], "range": [1.2, 1.0, 0.9], "range_without_RPBE": [0.9, 0.8, 0.7]}}}, "in_rev-vdW-DF2": {"apart": {"CHNH2*": "C to 1 Co and 1 Si; N to 1 Co", "CHNH*": "C to 1 Co; N to 1 Si", "H*": "H to 1 Co and 1 Si"}, "along_the_path": {"before": {"eV_against_the_top_on_the_structures_mesh": -1.07, "parting_N3–H4_Å": 1.03, "bonded": "C to 1 Co and 1 Si; N to 1 Co"}, "top": {"eV_against_the_top_on_the_structures_mesh": 0.0, "parting_N3–H4_Å": 1.55, "bonded": "C to 1 Co and 1 Si; N to 1 Co; H to 1 Co"}, "after": {"eV_against_the_top_on_the_structures_mesh": -0.29, "parting_N3–H4_Å": 2.56, "bonded": "C to 1 Co and 1 Si; N to 1 Co; H to 1 Co"}}, "at_the_top": {"bonds_to_the_slab_Å": {"C1–Si(s)": [1.89], "C1–Co(s)": [2.03], "N3–Co(s)": [2.01], "H4–Co(s)": [1.69]}, "own_bonds_Å": {"C1–H2": 1.1, "C1–N3": 1.35, "N3–H5": 1.03}, "bader_charge_e": -0.83, "bader_charges_e": {"C1": -0.29, "H2": 0.06, "N3": -1.06, "H4": 0.09, "H5": 0.37}, "work_function_eV": {"clean": 4.79, "with_it": 4.41}, "d_band_centre_of_the_bonded_atoms_when_clean_eV": -1.2, "largest_move_of_a_slab_atom_Å": 0.19, "wavenumbers_cm-1": "1042i 196 289 383 447 562 711 815 879 937 1015 1201 1285 3017 3333", "structure_Å": "C1 0.00 0.00 1.51; H2 -0.35 -0.81 2.16; N3 1.16 0.66 1.76; H4 1.05 1.87 0.80; H5 1.70 0.37 2.58; Si(s) -1.00 0.75 0.09; Co(s) 1.35 -0.37 0.04; Co(s) 0.66 2.20 -0.82"}}, "run_times": ["a search for a fragment's poses with the learned potential PET-MAD (101 atoms): 309 s on 16 vCPUs (AMD EPYC).", "a search for a step's saddles with the learned potential PET-MAD (101 atoms): 567 s on 16 vCPUs (AMD EPYC).", "rev-vdW-DF2 search for a saddle and its ends in our DFT code, with the learned potential PET-MAD choosing the steps (101 atoms): 918 s on 16 vCPUs (Intel Xeon).", "rev-vdW-DF2 relaxation of a slab in our DFT code (96 atoms): 26 s on 16 vCPUs (AMD EPYC).", "rev-vdW-DF2 single point on a slab in our DFT code, with a search for lower electronic states, 3 runs (96 to 101 atoms): 18 to 745 s each on 16 vCPUs (AMD EPYC).", "r²SCAN+rVV10 single point on a slab in our DFT code, with a search for lower electronic states, 2 runs (96 to 101 atoms): 173 to 204 s each on 16 vCPUs (AMD EPYC).", "optB88-vdW single point on a slab in our DFT code, with a search for lower electronic states, 2 runs (96 to 101 atoms): 42 to 72 s each on 16 vCPUs (AMD EPYC).", "RPBE single point on a slab in our DFT code, with a search for lower electronic states, 2 runs (96 to 101 atoms): 36 to 68 s each on 16 vCPUs (AMD EPYC).", "searches for saddles and their ends with a learned potential, and not DFT (101 atoms): 22 s on one shared H100.", "rev-vdW-DF2 force constants of an adsorbate by finite differences in our DFT code (101 atoms): 709 s on 16 vCPUs (AMD EPYC)."]}